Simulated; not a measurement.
{"formula": "Ag2MnBr5", "space_group": "Cm", "property": "magnetic ground state among collinear orders", "method": {"name": "r²SCAN+U+rVV10 (U = 1.7 eV on Mn)", "program": "dft", "known_error": "On oxides and halides with a U in our tests, it told rightly whether a magnet has a net moment or is an antiferromagnet in 158 of 184, missed measured ordered moments by 0.3 μB on average, and gave an order to 10 of 11 that really have none. Its competing phases and elements may have used any of our builds. Put on one zero, their energies agreed within 0.13 meV per atom in nine of ten, but about one magnetic run in fifty ended in another state."}, "notes": ["The moments are spins alone, and a site's is that within a sphere whose radius is about 0.4 of its atom's shortest bond.", "A label such as Br2 counts that element's sites, in the structure's order."], "caution": "Some of these results are doubtful; see the notes after them.", "structure": {"cell": {"a": 10.713, "b": 8.767, "c": 5.803, "beta": 124.85}, "sites": [["Ag", "4b", 0, 0.2311, 0], ["Mn", "2a", 0.2223, 0, 0.8714], ["Br", "2a", 0.21, 0, 0.415], ["Br", "2a", 0.5236, 0, 0.2234], ["Br", "2a", 0.9272, 0, 0.6478], ["Br", "4b", 0.2336, 0.2938, 0.9506]], "relaxed_in": "r²SCAN+U+rVV10 (U = 1.7 eV on Mn)", "starting_structure": "a calculated one from the Alexandria database"}, "values": {"magnetic_order": "antiferromagnetic", "kind_of_order_is_decided_in_this_method": true, "net_moment_μB_per_formula_unit": 0.0, "site_moments_μB": {"Mn": [4.47, -4.47], "Br2": [0.04, -0.04], "Br3": [0.03, -0.03], "Br4": [0.03, -0.03]}, "list_of_orders": [{"order": "the ground state's order (spins opposed in all of the Mn–Mn pairs at 5.92 Å and all at 6.74 Å)", "energy_meV_per_magnetic_atom": -2.4}, {"order": "spins opposed in all of the Mn–Mn pairs at 5.92 Å and none at 6.74 Å", "energy_meV_per_magnetic_atom": -0.8}, {"order": "spins opposed in none of the Mn–Mn pairs at 5.92 Å and all at 6.74 Å", "energy_meV_per_magnetic_atom": -0.3}, {"order": "parallel spins", "energy_meV_per_magnetic_atom": 0}]}, "ground_state": {"method": "r²SCAN+U+rVV10", "program": "dft", "energy_above_hull_meV_per_atom": 74}, "notes_on_the_results": {"notes": ["By their coarse meshes of k-points, the list's energies can be several meV off.", "The crystal's relaxation moved far from the starting structure.", "Spins are opposed in all of the Mn–Mn pairs at 5.80 Å and in all at 6.79 Å. The spins form alternating (001) layers, 4.8 Å apart. The pairs that Br bridges at over 140° are Mn–Br–Mn at 5.80 Å (176°), all opposed.", "This is the lowest state found from 15 collinear starts. The list's distances and energies, per Mn, are from rougher runs with fewer k-points, on the structure relaxed from parallel spins. With the two compared states relaxed and with the full k-points, this state lies 5.0 meV per Mn below parallel spins. The list leaves out further states, from +5.3 up.", "The electrons with a U may settle in several states, and this is the lowest that a search found in this cell.", "The crystal comes out as a metal with its U, which suits insulators: a U favours moments, and an order of charges or orbitals that would open a gap can be missed."]}}